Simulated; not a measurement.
{"formula": "YZrIr4", "space_group": "F-43m", "property": "optical response and colour of a metal", "method": {"name": "r²SCAN", "program": "dft", "known_error": "In our tests on 21 metals, its reflectance near 633 nm missed the measured one by 4 percentage points in the median, but by 19 to 28 in copper, TiN and AuAl₂, and in an earlier test by 38 in VN."}, "notes": ["The spectrum is that of independent particles, without local fields or spin–orbit coupling. The free electrons' damping isn't calculated, but taken as 0.1 eV. The transitions between bands are smeared by 0.1 eV, and their lifetimes, which would smooth peaks and dips, are left out.", "A reflectance is a flat surface's at normal incidence, and the colour is that of its mirror reflection in daylight. They and ε are means over polarisations. The film is free-standing and has that mean ε, and the sunlight is AM1.5G. The sphere is far smaller than the wavelength, and a value for a range is a mean over photon energy.", "The lowest plasmon is taken as the first energy at which ε₁ rises through zero with an ε₂ under 2, or under 5 if that zero is sharp. The strongest peak of energy loss can lie far higher."], "values": {"unscreened_plasma_energy_of_free_electrons_eV": 3.64, "lowest_plasmon_eV": 7.98, "interband_onset_eV": null, "reflectance_percent": {"450 nm": 70, "550 nm": 69, "633 nm": 66, "650 nm": 66}, "permittivity_at_633_nm": {"ε1": -0.06, "ε2": 47}, "interband_ε2": {"0.5 eV": 62, "0.75 eV": 66, "1 eV": 61, "1.25 eV": 41, "1.5 eV": 37, "2 eV": 46, "3 eV": 14, "5 eV": 8.4}, "plasmonic_quality_−ε1/ε2_at_633_nm": 0.0, "colour_CIELAB": {"L*": 86, "a*": -2, "b*": -1, "C*": 2}, "sunlight_absorbed_by_an_opaque_piece_percent": 34, "daylight_through_a_10_nm_film_percent": 9, "absorption_of_a_small_sphere_in_water_um2_per_um3": {"400 to 700 nm": 8.8, "700 to 1350 nm": 3.0}, "mean_interband_ε2_from_800_to_2500_nm": 53}, "structure": {"cell": {"a": 7.46}, "sites": [["Y", "4a", 0, 0, 0], ["Zr", "4c", 0.25, 0.25, 0.25], ["Ir", "16e", 0.6251, 0.6251, 0.6251]], "relaxed_in": "r²SCAN", "starting_structure": "a calculated one from the Alexandria database"}, "ground_state": {"method": "r²SCAN", "program": "dft", "energy_above_hull_meV_per_atom": 81, "magnetic_order": "none"}, "notes_on_the_results": {"notes": ["The mean ε₁ first rises through zero at 0.49 eV, but with an ε₂ of 73 that is too damped to count as a plasmon. The lowest zero that is sharp, or has little loss, is the plasmon at 7.98 eV.", "Up to 8 eV, the mean ε₂ of the transitions between bands has a local peak of 47 at 1.8 eV. It is already over 1 at 0.3 eV, the lowest energy that is looked at, so no onset is given. A clear window, in which it stays under 1 just above the plasmon, is looked for only where the plasmon lies under 5 eV.", "The absorption of a small sphere of it in water has no strong, clear peak between 0.5 and 5 eV, but rises to 64 μm² per μm³ by 5 eV. The sphere's plasmon needs ε₁ near −3.5 and a small ε₂."]}, "run_times": {"this_property": ["r²SCAN single point with independent-particle optics (6 atoms, 8×8×8 k-mesh, 109 bands, k·p interpolation between the k-points): 48 s on 4 vCPUs (Intel Xeon)."]}}